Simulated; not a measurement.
{"formula": "C10H8N2O5", "space_group": "Ima2", "property": "refractive index and optical absorption", "method": {"name": "r²SCAN+rVV10 by independent particles, moved to HSE06's gap, without excitons, local fields, phonons or spin–orbit coupling", "program": "dft", "known_error": "In our tests on three crystals of molecules or rare-gas atoms the refractive index was 6 to 9% too high, partly because their relaxed cells are denser than the measured ones."}, "notes": ["Local fields, which are strong in a molecule or a molecular ion, would lower the index most along its bonds, and can halve the birefringence, though they hardly changed a carbonate's.", "The onsets rest on HSE06's gap, which is too narrow in such crystals, and leave out excitons, which lower a real edge and so take back much of that error, or reverse it. In our two tests, that gap lay 0.3 and 0.4 eV above the measured edge of absorption.", "Coordinates of k are in the reciprocal axes of the conventional cell."], "caution": "Some of these results are doubtful; see the notes after them.", "values": {"refractive_index_at_long_wavelengths": 1.83, "electronic_permittivity": 3.34, "refractive_index_at_589_nm": 1.91, "refractive_index_at_589_nm_by_polarisation": {"along a": 1.5, "along b": 2.07, "along c": 2.11}, "birefringence_at_long_wavelengths": 0.504, "birefringence_at_589_nm": 0.606, "abbe_number": null, "onset_of_direct_absorption_at_1_per_μm_eV": 2.71, "onset_above_band_gap_eV": 0.61, "onset_of_direct_absorption_at_10_per_μm_eV": 4.35, "direct_absorption_at_589_nm_per_μm": 0.09, "efficiency_of_an_ideal_solar_cell_0.5_μm_thick_by_direct_absorption_percent": 9.1}, "structure": {"cell": {"a": 5.959, "b": 9.065, "c": 17.509}, "sites": [["C", "4b", 0.25, 0.039, 0], ["C", "4b", 0.25, 0.1361, 0.0693], ["C", "4b", 0.25, 0.1694, 0.9535], ["C", "4b", 0.25, 0.2327, 0.518], ["C", "4b", 0.25, 0.5579, 0.2407], ["C", "4b", 0.25, 0.5735, 0.8444], ["C", "4b", 0.25, 0.6092, 0.166], ["C", "4b", 0.25, 0.6567, 0.3014], ["C", "4b", 0.25, 0.6937, 0.786], ["C", "4b", 0.25, 0.7403, 0.6537], ["H", "4b", 0.25, 0.0595, 0.7523], ["H", "4b", 0.25, 0.207, 0.3634], ["H", "4b", 0.25, 0.5336, 0.1179], ["H", "4b", 0.25, 0.5302, 0.9584], ["H", "4b", 0.25, 0.5355, 0.7], ["H", "4b", 0.25, 0.617, 0.3598], ["H", "4b", 0.25, 0.6899, 0.5973], ["H", "4b", 0.25, 0.7198, 0.9339], ["O", "4b", 0.25, 0.0565, 0.3208], ["O", "4b", 0.25, 0.0971, 0.5277], ["O", "4b", 0.25, 0.1194, 0.1392], ["O", "4b", 0.25, 0.1854, 0.8793], ["O", "4b", 0.25, 0.596, 0.488], ["N", "4b", 0.25, 0.6124, 0.917], ["N", "4b", 0.25, 0.6477, 0.713]], "relaxed_in": "r²SCAN+rVV10", "starting_structure": "a measured one from the Crystallography Open Database"}, "ground_state": {"method": "r²SCAN+rVV10", "program": "dft", "energy_above_hull_meV_per_atom": 262, "magnetic_order": "none"}, "notes_on_the_results": {"notes": ["Every transition is moved up by 0.72 eV, which makes the least direct gap 2.10 eV, as in HSE06. That is also its band gap.", "The transition across r²SCAN+rVV10's least direct gap, at the zone-boundary point k = (0, 0.5, 0.5), is forbidden or nearly so: its Kane energy 2|p|²/m is under 0.01 eV. The first transition at that point whose mean Kane energy is 1 eV or more lies 2.56 eV higher.", "Direct absorption that is under 1 per μm, but can still matter in a thick piece, begins at the least direct gap of 2.10 eV.", "Some polarisation reaches 1 per μm at 2.36 eV, and each has done so by 2.72 eV. But they don't all reach it at once until 4.34 eV. By axis, it is first reached at 2.36 eV along a, 2.72 eV along b and 2.42 eV along c.", "Up to 9 eV, the mean ε₂, smoothed by 0.1 eV, has peaks of 6.1 at 4.9 eV, 2.6 at 6.0 eV, 1.4 at 6.8 eV and 2.9 at 7.9 eV.", "Light of 589 nm lies above the direct gap, so the index there is the real part of a complex one, which we haven't tested and which can change fast with the wavelength. The mean index rises by 0.0578 from 656 to 486 nm, for an Abbe number of 15.8, which doesn't count, since the crystal absorbs at or near those wavelengths.", "Sunlight (AM1.5G) offers 12.5 mA/cm² above the band gap of 2.10 eV, of which a film 500 nm thick on a mirror, with no reflection at its front, absorbs 5.6. With only the radiative loss of a perfect absorber with that gap, a film's efficiency would be 9.1%.", "The remaining notes are on the crystal's structure and ground state.", "Its volume ends 6% smaller than in the measured structure from which it began. The calculation leaves out thermal and zero-point expansion.", "In our tests on crystals of molecules, so narrow a gap in r²SCAN+rVV10 was typically 25 to 40% narrower than HSE06's, which may itself be too narrow."]}, "run_times": {"this_property": ["HSE06 single point with band energies (50 atoms, 45 k-points, bands at 5 k-points): 49 s on 32 vCPUs (AMD EPYC).", "r²SCAN+rVV10 single point with independent-particle optics (50 atoms, 45 k-points, 206 bands, k·p interpolation between the k-points): 47 s on 16 vCPUs (AMD EPYC).", "r²SCAN+rVV10 single point with independent-particle optics (50 atoms, 45 k-points, 1 k-point for the optics, 60 empty bands): 34 s on 16 vCPUs (AMD EPYC).", "Together these used 48 vCPU-minutes."]}}